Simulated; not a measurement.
{"formula": "C10H10Br4I2N2O2U", "space_group": "P-1", "property": "spin–orbit splittings at the band edges", "method": {"name": "r²SCAN with spin–orbit coupling", "program": "dft", "known_error": "In our tests on 11 semiconductors with no atom heavier than tellurium, r²SCAN's split-off energies were typically 5% under the measured ones (in Carrier and Wei, arXiv:cond-mat/0403409), while its gaps are usually too narrow, and its spin splittings have had only one test against measurement (Sakano et al., arXiv:1205.3005)."}, "notes": ["The bands, and so the gap, were made self-consistent with spin–orbit coupling, with no atom moved.", "The crystal has an inversion, which with time reversal keeps every level twofold, so no band's spins are split.", "Coordinates of k are in the reciprocal axes of the conventional cell.", "The remaining notes are on the crystal's structure and ground state.", "In a crystal of molecules, the gap in r²SCAN+rVV10 was typically 35 to 45% narrower than by G₀W₀ in our tests.", "With spin–orbit coupling a gap in r²SCAN+rVV10 is usually too narrow, so it needn't be nearer the real one than the gap without."], "structure": {"cell": {"a": 7.645, "b": 8.284, "c": 8.592, "alpha": 88.56, "beta": 72.62, "gamma": 72.34}, "sites": [["N", "2i", 0.2496, 0.3244, 0.2545], ["H", "2i", 0.0948, 0.5107, 0.1394], ["H", "2i", 0.0941, 0.1137, 0.5749], ["H", "2i", 0.2221, 0.5004, 0.6738], ["H", "2i", 0.3784, 0.3291, 0.1745], ["H", "2i", 0.3993, 0.1397, 0.3735], ["U", "1a", 0, 0, 0], ["C", "2i", 0.0863, 0.6969, 0.5374], ["C", "2i", 0.0892, 0.5813, 0.6577], ["C", "2i", 0.0835, 0.4261, 0.2375], ["C", "2i", 0.0884, 0.2022, 0.4803], ["C", "2i", 0.2568, 0.2151, 0.3722], ["O", "2i", 0.0335, 0.0256, 0.1921], ["I", "2i", 0.3436, 0.7257, 0.3879], ["Br", "2i", 0.2648, 0.1768, 0.8521], ["Br", "2i", 0.302, 0.6856, 0.9301]], "relaxed_in": "r²SCAN+rVV10", "starting_structure": "a measured one from the Crystallography Open Database"}, "values": {"r²SCAN_gap_without_the_coupling_eV": 2.22, "r²SCAN_gap_with_the_coupling_eV": 1.89, "valence_top_at": "near k = (0.17, 0.54, 0)", "conduction_bottom_at": "zone-boundary point k = (0, 0.5, −0.5)", "valence_spin_splitting_meV": 0, "valence_spin_splitting_coefficient_α_eV_Å": 0, "conduction_spin_splitting_meV": 0, "conduction_spin_splitting_coefficient_α_eV_Å": 0}, "ground_state": {"method": "r²SCAN+rVV10", "program": "dft", "energy_above_hull_meV_per_atom": 202, "magnetic_order": "none"}, "notes_on_the_results": {"notes": ["Without the coupling, the valence edge at the zone-boundary point k = (0.5, 0.5, 0) has three levels within 278 meV. With it, the second pair of levels there lies 109 meV lower than the first, and the third 344 meV lower. The closest fit to one threefold level has a split-off energy of 191 meV. That doesn't count as a value, since without the coupling another level lies only 66 meV beyond them, and may be among those pairs.", "Without the coupling, the conduction edge isn't a threefold level that lies clear of the other bands, so it gets no split-off energy.", "The remaining notes are on the crystal's structure and ground state.", "Its volume ends 5% smaller than in the measured structure from which it began. The calculation leaves out thermal and zero-point expansion."]}, "run_times": {"this_property": ["r²SCAN single point (31 atoms, 18 k-points): 23 s on 4 vCPUs (Intel Xeon).", "r²SCAN single point (31 atoms, 80 k-points): 18 s on 16 vCPUs (Intel Xeon).", "r²SCAN single point with band energies, 3 runs (31 atoms, 18 k-points): from 14 s (bands at 40 k-points) to 22 s (bands at 107 k-points) on 16 vCPUs (Intel Xeon), summing to 56 s.", "r²SCAN+SOC single point with band energies (31 atoms, 18 k-points, with a search for the band edges over many further k-points): 54 s on 16 vCPUs (Intel Xeon).", "Together these used 36 vCPU-minutes."]}}